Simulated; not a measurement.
{"formula": "TaV6Al", "space_group": "Amm2", "property": "relaxed structure and formation energy", "method": {"name": "r²SCAN", "program": "dft", "known_error": "On magnetic metals in our tests, it missed measured formation enthalpies by 0.08 eV per atom and volumes by 2% on average. Its competing phases and elements may have used any of our builds. Put on one zero, their energies agreed within 0.13 meV per atom in nine of ten, but about one magnetic run in fifty ended in another state."}, "notes": ["A learned potential took the relaxation's first steps, and DFT finished it. No distortion of lower symmetry was looked for, except any that an order of spins or orbitals brings, so the crystal may be unstable against one.", "The values with spin–orbit coupling rest on a further run, with no atom moved and the spins started along c. All the others leave it out.", "The hull is built from a list of measured and predicted phases of these elements, in the same method. Most of those were relaxed by a learned potential and then loosely by DFT, which in a few left the potential's cell as it was.", "In our tests the cohesive energies of 22 transition metals missed by 0.4 eV per atom on average, and a compound carries its elements' errors in proportion.", "The states at the Fermi level are averaged over about 0.1 eV.", "A label such as V1 counts that element's sites, in the structure's order.", "The formation energy is relative to bcc Ta, bcc V and fcc Al.", "Our list of phases has no other structure of this formula, so none was compared."], "caution": "Some of these results are doubtful; see the notes after them.", "structure": {"cell": {"a": 4.227, "b": 6.162, "c": 8.717}, "sites": [["Ta", "2a", 0, 0, 0], ["V", "2a", 0, 0, 0.4799], ["V", "2b", 0.5, 0, 0.7395], ["V", "4d", 0, 0.2206, 0.7387], ["V", "4e", 0.5, 0.2404, 0.4918], ["Al", "2b", 0.5, 0, 0.2401]], "relaxed_in": "r²SCAN", "before_relaxation": {"source": "a calculated one from the Alexandria database", "space_group": "Amm2", "cell": {"a": 4.262, "b": 6.173, "c": 8.707}, "sites": [["Ta", "2a", 0, 0, 0], ["V", "2a", 0, 0, 0.4778], ["V", "2b", 0.5, 0, 0.7378], ["V", "4d", 0, 0.2199, 0.7369], ["V", "4e", 0.5, 0.2406, 0.4906], ["Al", "2b", 0.5, 0, 0.2389]]}}, "values": {"formation_energy_eV_per_atom": -0.081, "energy_above_hull_meV_per_atom": 109, "cohesive_energy_eV_per_atom": 5.03, "band_gap_eV": 0.0, "states_at_fermi_level_per_eV_per_atom": 1.05, "unenhanced_sommerfeld_coefficient_mJ_per_K2_per_mol_of_atoms": 2.47, "density_g_per_cm3": 7.51, "volume_Å3_per_atom": 14.19, "magnetic_order": "antiferromagnetic", "kind_of_order_is_decided_in_this_method": false, "net_moment_μB_per_formula_unit": 0.0, "formation_energy_with_spin_orbit_eV_per_atom": -0.083, "band_gap_with_spin_orbit_eV": 0.0, "states_at_fermi_level_with_spin_orbit_per_eV_per_atom": 1.06, "dimensions_of_bonding": 3, "is_polar": true, "nearest_neighbours_Å": {"V–V": 2.51, "Ta–V": 2.65, "V–Al": 2.65}, "neighbours": {"Ta": "12 V (8 at 2.65 to 2.70 and 4 at 3.09 to 3.10 Å) and 2 Al at 2.97 Å", "V1": "10 V (8 at 2.58 to 2.72 and 2 at 3.10 Å), 2 Al at 2.97 Å and 2 Ta at 3.09 Å", "V2": "10 V (8 at 2.51 to 2.72 and 2 at 3.10 Å), 2 Al at 3.08 Å and 2 Ta at 3.10 Å", "V3": "9 V at 2.51 to 3.06 Å, 2 Ta at 2.65 and 2.70 Å and 2 Al at 2.73 Å", "V4": "10 V at 2.58 to 3.20 Å, 2 Al at 2.65 and 2.69 Å and 2 Ta at 2.65 Å", "Al": "12 V at 2.65 to 3.08 Å and 2 Ta at 2.97 Å"}, "lowest_mixture_of_other_formulas": [{"formula": "V3Al", "space_group": "Fm-3m", "share_of_atoms": 0.5, "formation_energy_eV_per_atom": -0.278, "structure_is_from": "our own calculations"}, {"formula": "TaV2", "space_group": "P6_3/mmc", "share_of_atoms": 0.375, "formation_energy_eV_per_atom": -0.136, "structure_is_by_analogy": true}, {"formula": "V", "share_of_atoms": 0.125}], "energy_above_that_mixture_meV_per_atom": 109}, "notes_on_the_results": {"notes": ["The TaV₂ in the mixture lies 15 meV per atom below a measured form, which is in space group Fd-3m (COD 1527465).", "The magnetic order is undecided, since the lowest states are too close to rank with confidence. DFT often gives a metal weak moments that the real one lacks, so this one's may not be real."]}, "run_times": {"relaxation_and_ground_state": ["The learned potential PET-OMat, first guess at the structure, which DFT may not use (8 atoms): 9 s on 4 vCPUs (AMD EPYC).", "r²SCAN single point, 12 runs (8 atoms): from 12 s (288 k-points, light settings) to 45 s (288 k-points, spin-polarised, light settings) on 4 vCPUs (AMD EPYC), summing to 5.3 min.", "r²SCAN single point, 3 runs (8 atoms, spin-polarised): from 18 s to 37 s (both of those: 768 k-points) on 16 vCPUs (AMD EPYC), summing to 86 s.", "r²SCAN relaxation, 6 runs (8 atoms): from 11 s (360 k-points, 6 steps) to 76 s (360 k-points, spin-polarised, 9 steps) on 16 vCPUs (AMD EPYC), summing to 3.3 min.", "r²SCAN single point with band energies (8 atoms, 756 k-points, bands at 519 k-points, spin-polarised): 52 s on 16 vCPUs (AMD EPYC).", "r²SCAN single point with density of states (8 atoms, 180 k-points, 1,440-point k-mesh for the density of states, spin-polarised): 22 s on 16 vCPUs (AMD EPYC).", "r²SCAN+SOC single point with density of states (8 atoms, 180 k-points, 1,440-point k-mesh for the density of states): 90 s on 16 vCPUs (AMD EPYC).", "Together these used 2.4 vCPU-hours."]}}